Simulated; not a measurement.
{"formula": "Sr6Zn2In", "space_group": "Immm", "property": "magnetic ground state among collinear orders", "method": {"name": "r²SCAN", "program": "dft", "known_error": "On metals with no moment on V to Ni or in an f shell in our tests, it told rightly whether a magnet has a net moment or is an antiferromagnet in 4 of 7, gave moments to 7 of 18 that have no magnetic order, and made weak magnets' moments several times too large. Its competing phases and elements may have used any of our builds. Put on one zero, their energies agreed within 0.13 meV per atom in nine of ten, but about one magnetic run in fifty ended in another state."}, "notes": ["The moments are spins alone, and a site's is that within a sphere whose radius is about 0.4 of its atom's shortest bond.", "A label such as Sr1 counts that element's sites, in the structure's order.", "The polarisation is averaged over about 0.1 eV.", "r²SCAN can give a metal moments that are too large, or that the real one lacks, and can choose the wrong order."], "caution": "Some of these results are doubtful; see the notes after them.", "structure": {"cell": {"a": 10.672, "b": 11.231, "c": 11.626}, "sites": [["Sr", "8l", 0, 0.3157, 0.248], ["Sr", "8m", 0.1887, 0, 0.1648], ["Sr", "8n", 0.2777, 0.3233, 0], ["Zn", "4g", 0, 0.1728, 0], ["Zn", "4i", 0, 0, 0.3903], ["In", "2b", 0, 0.5, 0.5], ["In", "2d", 0.5, 0, 0.5]], "relaxed_in": "r²SCAN", "starting_structure": "a calculated one from the Alexandria database"}, "values": {"magnetic_order": "ferromagnetic", "kind_of_order_is_decided_in_this_method": true, "net_moment_μB_per_formula_unit": 0.08, "magnetisation_T": 0.003, "site_moments_μB": {"Sr1": -0.03, "Zn1": 0.25, "In1": -0.03, "In2": -0.08}, "spin_polarisation_at_fermi_level_percent": 4, "list_of_orders": [{"order": "parallel spins", "energy_meV_per_magnetic_atom": 0}, {"order": "spins opposed in none of the Zn1–Zn1 pairs at 3.88 Å, none at 7.35 Å and 1/4 at 8.08 Å", "energy_meV_per_magnetic_atom": 8.8}, {"order": "spins opposed in all of the Zn1–Zn1 pairs at 3.88 Å, all at 7.35 Å and none at 8.08 Å", "energy_meV_per_magnetic_atom": 40}, {"order": "spins opposed in none of the Zn1–Zn1 pairs at 3.88 Å, all at 7.35 Å and half at 8.08 Å", "energy_meV_per_magnetic_atom": 58}]}, "ground_state": {"method": "r²SCAN", "program": "dft", "energy_above_hull_meV_per_atom": 21}, "notes_on_the_results": {"notes": ["By their coarse meshes of k-points, the list's energies can be several meV off.", "This is the lowest state found from ten collinear starts. The list's distances and energies, per magnetic atom, are from rougher runs with fewer k-points, on the structure relaxed from parallel spins. With the two compared states relaxed and with the full k-points, the best other state lies 7.2 meV per magnetic atom higher. The best other state turns over less often than the simplest orders do, as with two layers up and two down, or unevenly, as with one spin in four. Against parallel spins, the lowest of the simplest lies at +33 meV per magnetic atom with the full k-points. The list leaves out further states, from +68 up. The atoms that count as magnetic here are half of the Zn."]}}